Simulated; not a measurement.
{"formula": "Sc2O3", "space_group": "Ia-3", "property": "point defect", "of": {"defect": "As on O's site"}, "method": {"name": "HSE06 supercell at one k-point, with the atoms relaxed from where r²SCAN left them after a search in PBEsol, and corrected for its size, with r²SCAN's changes of energy in a larger supercell of 160 atoms", "program": "VASP 6.6.1, with our DFT code for the band gap and the permittivities, and pydefect 0.10.1 for the correction", "known_error": "This sort of defect wasn't checked systematically, but donors' levels deeper than 0.1 eV were 0.3 eV from measured ones on average, and anion vacancies' 0.5 eV; those tests had no larger supercell and no relaxation in the hybrid. This method failed a later check on impurities of many sorts, though it would have passed without the cases in Ge. It missed 11 of 52 measured levels, and we allowed at most a fifth. With each missed one put at a band edge, it was off by 17% of the gap on average, and a guess of mid-gap by 24%. That leaves out 54 more, which it hadn't settled or hadn't been run for. Of the 33 in hosts other than Ge it missed 2, and was off by 9%, against that guess's 24%."}, "notes": ["The remaining notes are on the crystal's structure and ground state.", "The gap in r²SCAN is typically 20 to 30% too narrow, by our tests."], "caution": "Some of these results are doubtful; see the notes after them.", "values": {"host_band_gap_eV": 5.72, "stable_charges": [3, 1, -1], "further_charges_may_be_stable": true, "transition_levels": [{"charges": "+3/+1", "above_valence_band_eV": 2.69, "below_conduction_band_eV": 3.02}, {"charges": "+1/-1", "above_valence_band_eV": 3.63, "below_conduction_band_eV": 2.09}]}, "structure": {"cell": {"a": 9.836}, "sites": [["Sc", "8a", 0, 0, 0], ["Sc", "24d", 0.2859, 0, 0.25], ["O", "48e", 0.0955, 0.1415, 0.6312]], "relaxed_in": "r²SCAN", "starting_structure": "a measured one from the Crystallography Open Database"}, "ground_state": {"method": "r²SCAN", "program": "our DFT code", "energy_above_hull_meV_per_atom": 0, "magnetic_order": "none"}, "notes_on_the_results": {"notes": ["Charges from +3 to −1 were calculated, in a supercell of 80 atoms whose images lie 9.8 Å apart. There, at one mean-value k-point, away from Γ, VASP relaxed 38 defect structures with PBEsol, and then, with r²SCAN, the best at each charge that the defect held. A relaxation stops, often at its first step in the second functional, once it is predicted to gain under 4 meV more in the first or 8 meV in the second, and that gain is counted. One that runs out of steps may have up to 50 meV left. The size correction (after Kumagai and Oba) uses a static permittivity of 15.6.", "VASP then relaxed the perfect cell and five of the defect's structures in HSE06, on the same lattice. The perfect cell's atoms moved by up to 0.01 Å, which gained 0.01 eV, and the defect's structures were given the same moves beforehand. The valence-band top is the perfect cell's highest level, moved by r²SCAN's step from its k-point to the true top. The gap of 5.72 eV is HSE06's by our DFT code on r²SCAN's structure, plus the 0.02 eV by which relaxing widened it at the cell's k-point.", "With r²SCAN, VASP also relaxed the states that are stable or nearly so in a larger supercell, of 160 atoms whose images lie 13.9 Å apart, and corrected them likewise. That changed their energies by +0.11 eV at +3, +0.09 eV at +2, −0.06 eV at +1, −0.07 eV at 0 and −0.07 eV at −1. HSE06 wasn't run in that cell, and its energies at those charges are given the same changes.", "As the Fermi level rises through the gap, the defect's charge goes from +3 to +1, then −1. (+3/+1) lies 2.69 eV above the valence-band top and 3.02 eV below the conduction-band bottom. It takes more than one electron at once (negative U), and there the charge +2 lies 0.79 eV higher. (+1/−1) lies 3.63 eV above the valence-band top and 2.09 eV below the conduction-band bottom. It takes more than one electron at once, but there the charge 0 lies 0.06 eV higher, so near that a negative U isn't shown.", "Counting from the valence-band top, the study from r²SCAN's energies, in HSE06's gap of 5.70 eV on r²SCAN's structure, has (+3/+1) at 2.59 eV; (+1/−1) at 3.49 eV.", "At a charge of −1, it has 4 Sc at 2.35 to 2.63 Å and 1 O at 2.59 Å, where O had 4 Sc at 2.08 to 2.16 Å, and lies 0.5 Å off the site. At a charge of +1, it has 1 O at 1.89 Å, where O had 4 Sc at 2.08 to 2.16 Å (of which 4 Sc are now 2.39 to 3.03 Å away), and lies 0.9 Å off the site. At a charge of +3, it has 2 O at 1.84 Å, where O had 4 Sc at 2.08 to 2.16 Å (of which 4 Sc are now 2.59 to 3.68 Å away), and lies 1.7 Å off the site, and one Sc atom has moved 1.5 Å away from the defect's site.", "The defect's own relaxation in HSE06 gained 0.02 eV at +3, 0.03 eV at +2, 0.02 eV at +1, 0.02 eV at 0 and 0.01 eV at −1.", "The following capture's numbers are only for information, and aren't settled, since one of its two states isn't counted as stable. At a charge of −1 the defect can capture a hole from the valence-band top, which frees 3.56 eV. The atoms then move, by 1.9 amu^½ Å in mass-weighted distance, and give 0.96 eV to phonons, so the emission peaks at 2.60 eV. Of that relaxation, 0.33 eV is the correction for the cell's size, mostly for the ions' polarisation beyond it. The motion and its forces are only those within the cell. By the forces that set off that motion, the phonons' mean energy is 65 meV, and so the Huang–Rhys factor is 15. That makes the band 0.59 eV wide at half its height in the cold, and 0.64 eV at 300 K. The two states' parabolas cross 1.8 eV up, which is the classical barrier to capture without light. Any error in HSE06's gap passes into these energies. This capture is at the level (0/−1), 3.56 eV above the valence-band top and 2.15 eV below the conduction-band bottom. That isn't among the levels above, since the state at a charge of 0 misses being stable by 0.06 eV where it comes nearest. In that state, with one unpaired electron and 64% of the atoms' spin on one As and one O, it has 1 O at 2.32 Å and 4 Sc at 2.37 to 2.77 Å, where O had 4 Sc at 2.08 to 2.16 Å, and lies 0.6 Å off the site.", "No charge more positive than +3 was calculated, though it may reach one, so a level may be missing. Only the nearest neighbours are listed, so longer bonds may be left out.", "HSE06 often makes so wide a gap too narrow, by a few tenths of an eV or, in the widest, by over 2 eV, so levels may lie further from one edge or both than is given, and one just inside the true gap may be missed.", "The functionals r²SCAN, HSE06 and DD-RSH-CAM agree that this defect can turn positive (a donor level) or negative (an acceptor level), and that it is stable at a charge of +3, +1 and −1. A level counts here however deep it is, and needn't dope the crystal. Further charges may be stable in each. Of the levels that can be compared, (+3/+1) differs most: r²SCAN, HSE06 and DD-RSH-CAM put it 45%, 47% and 48% of the way up their gaps, and differ by 3% of the gap. These results aren't independent: each hybrid starts from r²SCAN's structures and spins and tries no other charge, and r²SCAN takes HSE06's band edges.", "The remaining notes are on the crystal's structure and ground state.", "Only estimates put some other structures of this formula higher, so one may still be lower. They rest partly on a stored DFT result in ABINIT's r²SCAN, shifted by a fit to the scale of our DFT code's r²SCAN, and partly on a structure that a learned potential relaxed, and DFT didn't."]}, "run_times": {"this_property": ["Our DFT code, r²SCAN single point (40 atoms, 3×3×3 k-mesh): 9 s on 4 vCPUs (AMD EPYC).", "Our DFT code, HSE06 single point with band energies (40 atoms, 3×3×3 k-mesh, bands at 3 k-points): 2.1 min on 16 vCPUs (AMD EPYC).", "Our DFT code, r²SCAN single point with band energies (40 atoms, 4×4×4 k-mesh, bands at 4 k-points): 6 s on 16 vCPUs (AMD EPYC).", "Our DFT code, r²SCAN DFPT Γ-point phonons, permittivity and Born charges with their ground state (40 atoms, 3×3×3 k-mesh, further k-points of its own for the field's response): 77 s on 16 vCPUs (AMD EPYC).", "pydefect, finite-size charge corrections, 48 runs: 2 to 4 s each on 4 vCPUs (AMD EPYC), summing to 1.9 min.", "Its runs, timed or not, include those on the perfect crystal, and the semilocal search for the defect's structures."]}}